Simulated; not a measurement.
{"formula": "ZnSnSb2", "space_group": "I-42d", "property": "core-level binding energy in X-ray photoemission", "of": {"line": "Sb 3d5/2"}, "method": {"name": "HSE06 without the valence electrons' spin–orbit coupling, with a core electron taken out of one atom in a supercell of 64 atoms, and the valence electrons relaxed (ΔSCF)", "program": "dft", "known_error": "In our tests without moments, this calculation in HSE06 put 15 measured lines of elements past Ti too low by 0.4 to 2.8 eV, so only differences between one element's crystals should be set against measurements."}, "notes": ["The hole leaves the supercell charged. The DFT code adds 0.10 eV for its periodic images, with the electrons' permittivity of 17.1 to 17.3 that it gives in r²SCAN.", "Counted from the valence band's top, an energy tells as much of that top as of the atom's charge, and a spectrum that is counted from the Fermi level would lie higher.", "If the valence band's top is mainly of the p states of Sb, spin–orbit coupling would raise it, and the energy with it, by tenths of an eV.", "The energies are the calculation's own, with no measured line to set their scale. In the supercell, the DFT code's search for a lower state of the electrons was off. Satellites, vibrations and surfaces are left out.", "The remaining notes are on the crystal's structure and ground state.", "With spin–orbit coupling a gap in r²SCAN+rVV10 is usually too narrow, so it needn't be nearer the real one than the gap without."], "caution": "The crystal's structure or ground state is in some doubt; see the notes after the results.", "values": {"binding_energy_from_the_valence_band_top_eV": 525.05, "counted_from": "the valence band's top"}, "structure": {"cell": {"a": 6.277, "c": 12.607}, "sites": [["Zn", "4a", 0, 0, 0], ["Sn", "4b", 0, 0, 0.5], ["Sb", "8d", 0.2234, 0.25, 0.125]], "relaxed_in": "r²SCAN+rVV10", "starting_structure": "a calculated one from the Materials Project"}, "ground_state": {"method": "r²SCAN+rVV10", "program": "dft", "energy_above_hull_meV_per_atom": 0, "magnetic_order": "none"}, "notes_on_the_results": {"notes": ["The same calculation in plain r²SCAN gives 527.78 eV. Part of that difference is the core's own, and alike in all of the element's crystals.", "The remaining notes are on the crystal's structure and ground state.", "In r²SCAN+rVV10, a gap as narrow as this crystal's is often half the real one, or less."]}, "run_times": {"this_property": ["HSE06 single point (8 atoms, 72 k-points): 28 s on 16 vCPUs (AMD EPYC).", "r²SCAN DFPT permittivity and Born charges with their ground state (8 atoms, 147 k-points, 10×10×10 k-mesh for the density and further k-points of its own for the field's response): 1.9 min on 16 vCPUs (AMD EPYC).", "pydefect, image-charge correction: 2 s on 4 vCPUs (AMD EPYC).", "HSE06 ΔSCF core-level binding energy from a ground state and a spin-polarised core-hole run (64 atoms, 9 k-points): 1.8 h on 32 vCPUs (Intel Xeon).", "r²SCAN+rVV10 single point (8 atoms, 72 k-points): 9 s on 4 vCPUs (AMD EPYC).", "r²SCAN single point (8 atoms, 72 k-points): 8 s on 4 vCPUs (AMD EPYC).", "r²SCAN ΔSCF core-level binding energy from a ground state and a spin-polarised core-hole run (64 atoms, 9 k-points): 4.0 min on 16 vCPUs (AMD EPYC).", "Together these used 59 vCPU-hours."]}}